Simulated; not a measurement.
{"formula": "LaYTe3", "space_group": "Cmcm", "property": "point defect", "of": {"defect": "interstitial La"}, "method": {"name": "r²SCAN+rVV10 supercell at one k-point, searched from several starting structures in PBEsol, corrected for its size, and set against HSE06's band edges", "program": "VASP 6.6.1, with our DFT code for the band edges and the permittivity, and pydefect 0.10.1 for the correction"}, "notes": ["Charges from +3 to +1 were calculated, in a supercell of 50 atoms whose images lie 10.9 Å apart. There, at one mean-value k-point, away from Γ, VASP relaxed ten defect structures with PBEsol, and then, with r²SCAN+rVV10, the best at each charge that the defect held. A relaxation stops, often at its first step in the second functional, once it is predicted to gain under 4 meV more in the first or 8 meV in the second, and that gain is counted. One that runs out of steps may have up to 50 meV left. The size correction (after Kumagai and Oba) uses a static permittivity of 17 to 20 by axis.", "The remaining notes are on the crystal's structure and ground state.", "With spin–orbit coupling a gap in r²SCAN+rVV10 is usually too narrow, so it needn't be nearer the real one than the gap without."], "caution": "Some of these results are doubtful; see the notes after them.", "structure": {"cell": {"a": 4.362, "b": 14.216, "c": 10.85}, "sites": [["La", "4c", 0, 0.25, 0.25], ["Y", "4a", 0, 0, 0], ["Te", "4c", 0, 0.9134, 0.25], ["Te", "8f", 0, 0.3549, 0.562]], "relaxed_in": "r²SCAN+rVV10", "starting_structure": "a calculated one from the Alexandria database"}, "values": {"host_band_gap_eV": 0.57, "stable_charges": [3, 2, 1, 0], "further_charges_may_be_stable": true, "transition_levels": [{"charges": "+3/+2", "above_valence_band_eV": 0.37, "below_conduction_band_eV": 0.2, "kind": "shallow donor"}, {"charges": "+2/+1", "above_valence_band_eV": 0.48, "below_conduction_band_eV": 0.09, "kind": "shallow donor"}, {"charges": "+1/0", "above_valence_band_eV": 0.55, "below_conduction_band_eV": 0.02, "kind": "shallow donor"}], "formation_energy_with_fermi_level_at_valence_band_top_eV": {"+3": 0.72, "+2": 1.09, "+1": 1.57, "0": 2.12}, "formation_energy_with_fermi_level_in_mid_gap_eV": 1.57, "growth_for_these_energies": {"favours_the_defect": "most", "chemical_potentials_from_elements_at_0_K_eV": {"La": -2.13}, "in_equilibrium_with": ["solid Y₂Te₃ from the Materials Project", "solid La₃YTe₆ (structure by analogy)", "solid Y₃Te₄ (structure by analogy)"]}, "opposite_growth": {"chemical_potentials_from_elements_at_0_K_eV": {"La": -4.06}, "in_equilibrium_with": ["solid Y₂Te₃ from the Materials Project", "solid La₃YTe₆ (structure by analogy)", "solid La₆Te₁₁ from our own calculations"], "adds_to_formation_energy_eV": 1.93}}, "ground_state": {"method": "r²SCAN+rVV10", "program": "our DFT code", "energy_above_hull_meV_per_atom": 5, "magnetic_order": "none"}, "notes_on_the_results": {"notes": ["Aligned by the mean electrostatic potential, HSE06's valence-band top lies 0.19 eV below r²SCAN+rVV10's, and its conduction-band bottom 0.07 eV above r²SCAN+rVV10's, whose gap is 0.31 eV with the supercell's settings. These values leave out spin–orbit coupling, which narrows the ground state's gap by 0.17 eV. Unless it is said below, a deep level stays put while those edges move, so its depth changes by that edge's shift.", "The level (+3/+2) is shallow: no deeper state of its electron was found by a search that began in PBEsol, and a hydrogen-like model with a calculated band mass of 0.58 free-electron masses binds it by roughly 0.2 eV. The level (+2/+1) is shallow: no deeper state of its electron was found by a search that began in PBEsol, and a hydrogen-like model with a calculated band mass of 0.58 free-electron masses binds it by roughly 0.088 eV. The level (+1/0) is shallow: no supercell had that charge, and a hydrogen-like model with a calculated band mass of 0.58 free-electron masses binds it by roughly 0.022 eV.", "At a charge of +3, it has 6 Te at 3.02 to 3.34 Å, and one Y atom has moved 3.5 Å away from it.", "These energies put the crystal 5 meV per atom above its competing phases of other formulas, which is within the functional's error, so it is taken as level with them, which narrows the chemical potentials' range or fixes them. From its element at 0 K, whatever else that would form, it costs 2.13 eV less.", "Where La has a partly filled d or f shell, its levels are less sure, since r²SCAN misplaces such a shell. Much of the conduction-band bottom lies on La, whose 4f levels r²SCAN+rVV10 misplaces, so the defect's levels are less sure than usual. No run was made at a charge of 0, so a deeper state there isn't ruled out. No run was made at a negative charge, since the search stops where PBEsol shows no level of the defect's own for more electrons, so such a state isn't ruled out. At a charge of +3, three of the structures began with this La exchanged with a nearby Y. Low-lying results were relaxed at neighbouring charges too. The promising ones were relaxed with r²SCAN+rVV10 too, and were to count only where they lay over 0.05 eV below the best other structure. In VASP's runs with r²SCAN+rVV10, those led to a lower structure than the rest of the search did, by 0.50 eV at +3. At +3 this La has taken the place of one Y, and lies 0.29 Å from that site. So the defect is there really La on Y's site, with an interstitial Y 3.77 Å away. At +3 that Y has 4 Te at 2.81 to 2.89 Å. No barrier between the forms was calculated, so a higher one may persist, with other levels. With a shallow or a trapped carrier, the defect keeps the form that it has at the charge which binds that carrier. The distortions that might trap a carrier at +3 were sought only on the La and the atoms nearest it, which needn't include the displaced Y. Once this La has the site of one Y, and that atom lies about 4.8 Å away or more, the two are taken as separate defects, and aren't counted here. Those may together cost less.", "Where this defect's charge is +3, an atom has left its site, or a carrier lies some way off, so the defect has no clear centre. The size correction's point charge is then put at whichever of several places, among the defect's parts, makes the correction largest. One point charge describes so extended a defect only roughly, so that energy and its levels are less sure.", "The size correction reaches 1.6 eV, so the energy at a charge of +3 is less sure. Only its likeliest places were calculated, so a lower one may have been missed. Only the nearest neighbours are listed, so longer bonds may be left out.", "The remaining notes are on the crystal's structure and ground state.", "In r²SCAN+rVV10, a gap as narrow as this crystal's is often half the real one, or less."], "on_the_method": {"known_error": "This sort of defect wasn't checked systematically, but donors' levels deeper than 0.1 eV were 0.4 eV from measured ones on average, and anion vacancies' 0.6 eV; formation energies were 0.5 eV off for Schottky and Frenkel pairs, nearly all in halides, and a like calculation of neutral oxygen vacancies was 0.8 eV off."}}, "run_times": {"this_property": ["Our DFT code, r²SCAN single point, 2 runs (10 atoms): 12 s (48 k-points) and 18 s (108 k-points) on 4 vCPUs (AMD EPYC).", "Our DFT code, r²SCAN single point with band energies (10 atoms, 80 k-points, bands at 102 k-points): 14 s on 16 vCPUs (AMD EPYC).", "Our DFT code, r²SCAN single point with band energies (10 atoms, 80 k-points, bands at 19 k-points): 16 s on 4 vCPUs (AMD EPYC).", "Our DFT code, HSE06 single point with band energies (10 atoms, 48 k-points, bands at 1 k-point): 4.0 min on 16 vCPUs (AMD EPYC).", "Our DFT code, r²SCAN single point with band energies (10 atoms, 81 k-points, bands at 4 k-points): 12 s on 4 vCPUs (AMD EPYC).", "Our DFT code, r²SCAN DFPT Γ-point phonons, permittivity and Born charges with their ground state (10 atoms, 108 k-points, further k-points of its own for the field's response): 1.9 min on 16 vCPUs (AMD EPYC).", "pydefect, finite-size charge corrections, 12 runs: 2 to 3 s each on 4 vCPUs (AMD EPYC), summing to 31 s.", "Its runs, timed or not, include those on the perfect crystal, and any on an element, but not those behind its hull of competing phases."]}}